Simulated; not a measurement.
{"formula": "Sb4O2S3", "space_group": "P-1", "property": "orbital make-up of the electronic states", "method": {"name": "r²SCAN+rVV10, with Löwdin's projections of the states", "program": "our DFT code", "known_error": "In our tests on 61 crystals, our DFT code and VASP agreed within 0.05 eV on a centre and 1 point on a share nine times in ten, but another choice of orbitals often changes a share by 10 to 60% of itself, and typically moves a centre by 0.1 eV, or by 0.3 for an early metal's d and 0.7 for a metal's p."}, "notes": ["Our DFT code projects the states on free atoms' orbitals, made orthogonal by Löwdin's method, and our own script averages over energy, so counts and shares are approximate.", "A shell's centre is the mean energy of the middle 80% of its filled states, over all its element's atoms, and its marks are the means around their 10% and 90% points. Its count includes its share of the bonds, so a formally empty shell has one too.", "What a shell has below the lowest energy that is counted, as in the 2s bands of N, O and F, is left out, so its count can be short.", "Energies are from the valence-band top, and states are counted down to −12 eV, or −17 for Sb 5s. A shell may have gaps between its marks, so its centre is a mean and needn't be a level. Weight in a distant band can pull a mark far out, and the centre too.", "The shares of the highest filled and the lowest empty state are means over any states that are degenerate with them. Those within 0.3 eV can differ, since a flatter band nearby can outweigh that state.", "The rest of the states lies in shells that aren't named, such as most elements' outer s, or in no orbital, as between the atoms.", "These states are calculated without spin–orbit coupling, which would split Sb 5p.", "The remaining notes are on the crystal's structure and ground state.", "Without spin–orbit coupling, a narrow gap in r²SCAN+rVV10 of a compound of Sb, Te, Hg or Tl can be too wide as well as too narrow."], "values": {"filled_shells": {"Sb 5s": {"electrons_per_atom": 1.7, "centre_eV": -8.31, "lower_mark_eV": -12.3, "upper_mark_eV": -2.2}, "Sb 5p": {"electrons_per_atom": 2.0, "centre_eV": -3.89, "lower_mark_eV": -6.8, "upper_mark_eV": -1.1}, "O 2p": {"electrons_per_atom": 5.0, "centre_eV": -4.78, "lower_mark_eV": -8.6, "upper_mark_eV": -2.4}, "S 3p": {"electrons_per_atom": 4.6, "centre_eV": -3.06, "lower_mark_eV": -6.4, "upper_mark_eV": -1.3}}, "shares_within_0.3_eV_of_the_valence_band_top_percent": {"Sb 5p": 46, "S 3p": 41, "Sb 5s": 7, "O 2p": 2, "the rest": 3}, "shares_within_0.3_eV_of_the_conduction_band_bottom_percent": {"Sb 5p": 60, "S 3p": 20, "Sb 5s": 6, "O 2p": 1, "the rest": 12}, "shares_of_the_highest_filled_state_percent": {"Sb 5p": 45, "S 3p": 45, "Sb 5s": 5, "O 2p": 2, "the rest": 3}, "shares_of_the_lowest_empty_state_percent": {"Sb 5p": 62, "S 3p": 19, "Sb 5s": 5, "O 2p": 1, "the rest": 13}}, "structure": {"cell": {"a": 5.705, "b": 6.989, "c": 11.256, "alpha": 79.12, "beta": 77.74, "gamma": 84.71}, "sites": [["Sb", "2i", 0.1601, 0.4184, 0.1872], ["Sb", "2i", 0.1355, 0.1336, 0.6181], ["Sb", "2i", 0.2838, 0.6651, 0.5367], ["Sb", "2i", 0.3114, 0.2393, 0.9628], ["O", "2i", 0.1081, 0.6478, 0.4056], ["O", "2i", 0.3772, 0.3624, 0.5642], ["S", "2i", 0.0868, 0.7647, 0.0932], ["S", "2i", 0.2748, 0.0618, 0.4038], ["S", "2i", 0.4075, 0.5513, 0.824]], "relaxed_in": "r²SCAN+rVV10", "starting_structure": "a calculated one from the Alexandria database"}, "ground_state": {"method": "r²SCAN+rVV10", "program": "our DFT code", "energy_above_hull_meV_per_atom": 100, "magnetic_order": "none"}, "run_times": {"this_property": ["Our DFT code, r²SCAN+rVV10 single point with density of states (18 atoms, 90 k-points, 400-point k-mesh for the density of states): 66 s on 16 vCPUs (AMD EPYC)."]}}